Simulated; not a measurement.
{"reaction": "[In(NH₃)₅(H₂O)]³⁺ + NH₃ ⇌ [In(NH₃)₆]³⁺ + H₂O", "what": "Binding of NH₃, to give In(III) with 6 × ammonia, at a net charge of +3", "ligand": {"name": "ammonia", "as_a_neutral_molecule": "NH₃", "SMILES_without_its_movable_protons,_and_with_its_donors_numbered": "[NH3:1]"}, "about": "An equilibrium in water at 25 °C and infinite dilution, of the sort that decides what wet etches, cleans and polishes dissolve and keep in solution. A complex here has one central atom, and is given in its lowest form found, with whatever number of bound waters that has. Ions and ligands are crossed to fill series, so many of these species would really precipitate, polymerise or react further, or form too slowly to be seen, and none of that is considered.", "series": ["Binding of NH₃, to give M(III) with 6 × ammonia, at a net charge of +3", "Binding of L, with a charge of 0, to give In(III) with 6 × L, at a net charge of +3", "Binding of NH₃, to give In(III) with n × ammonia, at a net charge of +3"], "method": {"solvent": "There are two models of the water, both inside a continuum. The fuller one gives each solute 12 explicit outer waters, beyond any that are bound to its centre. The other has no outer waters. The continuum has no hydrogen bonds, and hydrates small or highly charged ions too weakly, so without outer waters a reaction that neutralises charge is often too favourable by many powers of ten.", "structures": "The learned potential OrbMol-v2, with a cheap continuum and corrections from DFT, searched the number of bound waters, the donors, the protons' places, the shape and the conformation. The lowest forms were then relaxed in B3LYP-D4 by PySCF, in C-PCM water with SMD's radii, with def2-SVP on H to F, def2-TZVP on heavier atoms (less the main groups' f functions), and diffuse functions on N, chalcogens and halogens. They were ranked by their free energy in ωB97M-V, the main method, less 8 kJ/mol for each bound water, which is our estimate of its gain from outer waters. The lowest was given outer waters, as were any close second and any likely form with one or two more bound waters, which may last only among outer ones. The lowest of those was then taken, by that method and the potential's vibrations, or by DFT's own where those were in doubt. It's used in every method. The model with no outer waters uses the form from which that cluster was begun, which needn't be its own lowest. Except under its clusters, a species is described below as it is with no outer waters.", "outer_waters": "The learned potential searched about 250 arrangements of the outer waters on that form, and B3LYP-D4 relaxed the whole of the likeliest cluster in which the solute keeps its protons and ligands. Its vibrations are from one-sided differences of DFT's forces, less the potential's estimate of their anharmonic error. A solute X has the chemical potential of X(H₂O)₁₂, less that of (H₂O)₁₂ at a twelfth of the liquid's concentration. One minimum so stands for the liquid's many arrangements. Bound waters may come off as it relaxes, which leaves more than 12 outer ones, and those further ones are subtracted at water's own chemical potential. The solute's conformation isn't searched again among the waters, so it may keep an inner hydrogen bond that they would really open. A free ligand, or an ion with only water's ligands, usually has the mean of two or three independent searches. Any CCSD(T) value with outer waters is ωB97M-V's, plus what CCSD(T) changes in the reaction without them, in which each proton is for this counted as H₃O⁺ less H₂O. There is none if a species has another form among the waters.", "free_energies": "All methods share the terms for nuclear motion: a rigid rotor with B3LYP-D4's unscaled harmonic vibrations, from differences of its forces, with Grimme's free-rotor entropy for modes under about 100 cm⁻¹. Small imaginary wavenumbers, which waters' nearly free turns often give, count as real. The terms include the spin's multiplicity and the symmetry number, which for a complex and its clusters is that of its donors on the nearest ideal polyhedron, halved if it's chiral and its ligand isn't. A linear complex has the whole molecule's, if that is larger. Other forms, conformers and orbital degeneracy aren't counted. Solutes are at 1 mol/L, and water is the pure liquid.", "energies": "Final energies are single points by PySCF, in the def2-TZVPD basis with density fitting, in SMD's continuum of water at 25 °C, with SMD18's radii for Br and I and at least 2 Å for each metal. Elements past Kr have def2's scalar-relativistic core potentials, and there is no other relativity, no spin–orbit coupling and no counterpoise correction. The second continuum is C-PCM, with 1.2 times the van der Waals radii (1.32 Å for H, and at least 2.4 Å for metals) and no surface tensions. The values in a vacuum are on the same structures. There most ions with two or more negative charges don't bind their last electrons, which only the basis holds in. CCSD(T) is a composite estimate of its basis limit in a vacuum, with ωB97M-V's solvation energy added: Hartree–Fock in quadruple zeta, MP2's correlation extrapolated from triple and quadruple zeta (both by PySCF), and Psi4's DLPNO-CCSD(T) less its local MP2 in triple zeta, with its normal cut-offs, but for a tight one on pairs and looser ones on triples. The bases are jun-cc-pV(n+d)Z for H, B to F and Al to Cl, cc-pwCVnZ for the d block, and aug-cc-pwCVnZ less its highest diffuse shell for the heavier p block, with core potentials from Cu on. The d block's outer cores and the heavier p block's d shells are correlated, and other cores are frozen. On 14 small reactions of ours, the local approximation was 0.014 eV (0.6% of their mean size) from canonical CCSD(T) on average, and at most 0.04 eV (3%), and bound every complex a little too weakly.", "water": "With outer waters, a water molecule's chemical potential is the step from (H₂O)₁₂ to (H₂O)₁₃, by the means of about 16 searches of each. Without them, it's that of one molecule in the continuum, at 55.34 mol/L.", "properties": "Charges, spins and Wiberg's bond orders are of ωB97M-V's orbitals in SMD, in intrinsic atomic orbitals that are built on the free atoms' Hartree–Fock orbitals. The frontier levels are that calculation's too, where the lowest empty one is often a diffuse state, and the dipole is about the centre of mass.", "tests": "Of 464 species that were searched again with twice the starts, 13 came out over 14 kJ/mol lower with outer waters, which is 2.5 powers of ten in a constant, and 13 as much higher. The largest fall was 25 kJ/mol. Of 925 searches of outer waters on ions that had several, 1 ended over 25 kJ/mol above their middle one, or the lower of two. Such a stray is left out, but wouldn't be noticed in a complex with a ligand, which nearly always has only one. In 189 reactions with no outer waters, ωB97M-V/def2-QZVPPD was 2.9 kJ/mol from the main method on average (4.2% of their free energies' mean size). In 189 reactions with no outer waters, ωB97M-V by Psi4 was 0.9 kJ/mol from the main method on average (1.3% of their free energies' mean size).", "runs": "The runs below include those on rival forms, whose warnings needn't apply to the forms that are used."}, "results": [{"model": "with 12 outer waters", "equation": "[In(NH₃)₅(H₂O)]³⁺ + NH₃ ⇌ [In(NH₃)₆]³⁺ + H₂O", "known_error": "Against 553 binding constants that were measured, or follow from measured constants, ωB97M-V's values with 12 outer waters were 2.5 powers of ten off on average (50% of their mean size), with a mean error of +1.8. The other methods' average misses were: PBE0-D3(BJ) 3.3, r²SCAN-D4 2.9, CCSD(T) 2.5 (on 131). Between like-charged cases that differ only in the ion or the ligand, the 2741 changes were off by 67% of their measured mean size, and 92% of the 1754 of a power of ten or more had the right sign. Within one oxidation state, the 2708 changes were off by 67% of their measured mean size, and 92% of the 1736 of a power of ten or more had the right sign. The check of ωB97M-V, whose marks were 2 powers of ten, 50% and 85%, was missed. For the 270 with a ligand that we class, like this one, as binding by one donor, the mean error was +0.3, with a standard deviation of 1.9. For the 17 with this ion, the mean error was +0.4, with a standard deviation of 2.4. For the 23 with this ligand, the mean error was +1.3, with a standard deviation of 1.1. Too few have this case's charges to give an error for those.", "scatter": "Independent searches of one solute's outer waters scatter by about 6 kJ/mol, which here is a standard deviation of about 1.5 in the value.", "log₁₀ K of binding": {"ωB97M-V": 1.8, "PBE0-D3(BJ)": 1.2, "r²SCAN-D4": 1.3, "CCSD(T)": 1.9}, "agreement": "The 4 methods agree in sign, and span 0.7, or 39% of ωB97M-V's value. They share the structures and the model of the water, whose errors aren't in that spread."}, {"model": "with no outer waters", "equation": "[In(NH₃)₅(H₂O)]³⁺ + NH₃ ⇌ [In(NH₃)₆]³⁺ + H₂O", "known_error": "Against 553 binding constants that were measured, or follow from measured constants, ωB97M-V's values with no outer waters were 9.3 powers of ten off on average (185% of their mean size), with a mean error of +9.3. The other methods' average misses were: PBE0-D3(BJ) 10.0, r²SCAN-D4 10.1, LC-ωPBE-D3(BJ) 10.4, CCSD(T) 9.1 (on 188). Between like-charged cases that differ only in the ion or the ligand, the 2741 changes were off by 121% of their measured mean size, and 93% of the 1754 of a power of ten or more had the right sign. Within one oxidation state, the 2708 changes were off by 120% of their measured mean size, and 93% of the 1736 of a power of ten or more had the right sign. The check of ωB97M-V, whose marks were 2 powers of ten, 50% and 85%, was missed. For the 270 with a ligand that we class, like this one, as binding by one donor, the mean error was +6.9, with a standard deviation of 5.1. For the 17 with this ion, the mean error was +11.2, with a standard deviation of 5.1. For the 23 with this ligand, the mean error was +3.0, with a standard deviation of 1.5. Too few have this case's charges to give an error for those.", "log₁₀ K of binding": {"ωB97M-V": 4.3, "PBE0-D3(BJ)": 5.0, "r²SCAN-D4": 4.4, "LC-ωPBE-D3(BJ)": 5.1, "CCSD(T)": 4.4}, "agreement": "The 5 methods agree in sign, and span 0.8, or 19% of ωB97M-V's value. They share the structures and the model of the water, whose errors aren't in that spread.", "in_another_continuum": {"ωB97M-V in C-PCM": 5.1}}], "free_energy's_parts_kJ_per_mol": {"ωB97M-V energy in a vacuum": -58.1, "ωB97M-V SMD solvation": 18.9, "B3LYP-D4 nuclear motion, with spin and symmetry": 14.9, "total with no outer waters": -24.3, "ωB97M-V change to the model with outer waters": 13.9, "total with 12 outer waters": -10.4}, "species": [{"species": "[In(NH₃)₅(H₂O)]³⁺", "spin": "singlet", "coordination_number": 6, "shape": "octahedral", "opposite_each_other": ["H₂O and NH₃", "NH₃ and NH₃", "NH₃ and NH₃"], "bonds_to_the_centre": [{"donor": "NH₃", "B3LYP-D4_lengths_Å": [2.264, 2.267, 2.268, 2.27, 2.271], "ωB97M-V_bond_orders": [0.37, 0.37, 0.37, 0.37, 0.37]}, {"donor": "H₂O", "B3LYP-D4_lengths_Å": [2.333], "ωB97M-V_bond_orders": [0.25]}], "ωB97M-V_charges_e": {"In": 1.62, "NH₃, on average": 0.24, "H₂O": 0.16}, "most_positive_proton": {"on": "O", "ωB97M-V_charge_e": 0.436, "B3LYP-D4_bond_length_Å": 0.972}, "ωB97M-V_levels_eV": {"highest filled": -11.372, "lowest empty": 0.032}, "ωB97M-V_dipole_D": 1.95, "ωB97M-V_SMD_solvation_energy_kJ_per_mol": -1777.4, "CCSD_T1_diagnostic": 0.0097, "B3LYP-D4_zero_point_energy_kJ_per_mol": 567.4, "symmetry_number": 4, "searched": {"relaxations by the learned potential": 440, "constitutions ranked by DFT": 8, "forms that DFT began to relax": 11}, "other_forms": [{"form": "[In(NH₃)₅]³⁺", "spin": "singlet", "shape": "trigonal bipyramidal", "donors": {"NH₃": 5}, "free_energy_above_it_with_no_outer_waters_kJ_per_mol": {"ωB97M-V": 15.9, "PBE0-D3(BJ)": 12.1, "r²SCAN-D4": 18.8, "LC-ωPBE-D3(BJ)": 11.7}}], "its_clusters_with_outer_waters": [{"hydrogen_bonds_given_to_the_outer_waters": 9, "hydrogen_bonds_taken_from_them": 1, "ωB97M-V_charge_on_them_e": 0.39, "B3LYP-D4_bonds_to_the_centre_Å": {"NH₃": [2.264, 2.268, 2.272, 2.272, 2.282], "H₂O": [2.283]}, "ωB97M-V_chemical_potential_less_that_with_no_outer_waters_kJ_per_mol": -2.4}]}, {"species": "NH₃", "spin": "singlet", "most_positive_proton": {"on": "N", "ωB97M-V_charge_e": 0.304, "B3LYP-D4_bond_length_Å": 1.023}, "ωB97M-V_most_negative_donor's_charge_e": -0.91, "ωB97M-V_levels_eV": {"highest filled": -10.225, "lowest empty": 1.528}, "ωB97M-V_dipole_D": 2.06, "ωB97M-V_SMD_solvation_energy_kJ_per_mol": -13.8, "CCSD_T1_diagnostic": 0.0081, "B3LYP-D4_zero_point_energy_kJ_per_mol": 88.7, "symmetry_number": 3, "searched": {"relaxations by the learned potential": 88, "constitutions ranked by DFT": 1, "forms that DFT began to relax": 1}, "its_clusters_with_outer_waters": [{"hydrogen_bonds_given_to_the_outer_waters": 0, "hydrogen_bonds_taken_from_them": 1, "ωB97M-V_charge_on_them_e": -0.11, "ωB97M-V_chemical_potential_less_that_with_no_outer_waters_kJ_per_mol": 13.4}, {"hydrogen_bonds_given_to_the_outer_waters": 0, "hydrogen_bonds_taken_from_them": 1, "ωB97M-V_charge_on_them_e": -0.12, "ωB97M-V_chemical_potential_less_that_with_no_outer_waters_kJ_per_mol": 7.4}, {"hydrogen_bonds_given_to_the_outer_waters": 1, "hydrogen_bonds_taken_from_them": 1, "ωB97M-V_charge_on_them_e": -0.1, "ωB97M-V_chemical_potential_less_that_with_no_outer_waters_kJ_per_mol": 12.0}]}, {"species": "[In(NH₃)₆]³⁺", "spin": "singlet", "coordination_number": 6, "shape": "octahedral", "bonds_to_the_centre": [{"donor": "NH₃", "B3LYP-D4_lengths_Å": [2.29, 2.29, 2.291, 2.291, 2.291, 2.291], "ωB97M-V_bond_orders": [0.35, 0.35, 0.35, 0.35, 0.35, 0.35]}], "ωB97M-V_charges_e": {"In": 1.6, "NH₃, on average": 0.23}, "most_positive_proton": {"on": "N", "ωB97M-V_charge_e": 0.347, "B3LYP-D4_bond_length_Å": 1.025}, "ωB97M-V_levels_eV": {"highest filled": -11.334, "lowest empty": 0.07}, "ωB97M-V_dipole_D": 0.01, "ωB97M-V_SMD_solvation_energy_kJ_per_mol": -1741.6, "CCSD_T1_diagnostic": 0.0094, "B3LYP-D4_zero_point_energy_kJ_per_mol": 601.6, "B3LYP-D4_symmetric_stretch_of_the_bonds_to_the_centre_cm⁻¹": 403, "symmetry_number": 24, "searched": {"relaxations by the learned potential": 528, "constitutions ranked by DFT": 5, "forms that DFT began to relax": 5}, "B3LYP-D4_harmonic_wavenumbers_cm⁻¹": "62i 52i 36i 26i 46 85 104 109 118 127 128 132 158 160 162 303 305 370 371 374 403 565 569 571 595 596 601 624 626 628 643 646 648 1226 1228 1229 1230 1231 1234 1575 1576 1577 1578 1578 1579 1580 1582 1582 1583 1585 1586 3442 3442 3442 3443 3443 3446 3552 3552 3553 3553 3553 3553 3554 3554 3554 3554 3554 3555", "B3LYP-D4_atoms_Å": "In 0.000 0.000 0.000; N 0.663 1.809 1.241; H 0.099 1.914 2.089; H 0.578 2.686 0.718; H 1.639 1.737 1.542; N 0.535 1.125 -1.922; H -0.251 1.674 -2.284; H 1.311 1.779 -1.777; H 0.822 0.489 -2.672; N -0.528 -1.116 1.929; H -1.233 -1.842 1.772; H -0.908 -0.485 2.642; H 0.285 -1.578 2.346; N -0.666 -1.813 -1.232; H -0.175 -1.865 -2.129; H -1.668 -1.795 -1.444; H -0.482 -2.694 -0.743; N -2.118 0.865 -0.081; H -2.119 1.883 0.038; H -2.726 0.482 0.650; H -2.576 0.672 -0.977; N 2.118 -0.868 0.076; H 2.718 -0.501 -0.669; H 2.116 -1.888 -0.023; H 2.586 -0.659 0.963", "its_clusters_with_outer_waters": [{"hydrogen_bonds_given_to_the_outer_waters": 7, "hydrogen_bonds_taken_from_them": 0, "ωB97M-V_charge_on_them_e": 0.29, "B3LYP-D4_bonds_to_the_centre_Å": {"NH₃": [2.269, 2.282, 2.287, 2.287, 2.288, 2.296]}, "ωB97M-V_chemical_potential_less_that_with_no_outer_waters_kJ_per_mol": 13.3}], "the_first_cluster's_B3LYP-D4_atoms_Å": "In 0.000 0.000 0.000; N 0.309 1.773 1.410; H -0.518 1.940 1.989; H 0.501 2.648 0.893; H 1.090 1.623 2.053; N 0.640 1.121 -1.888; H -0.158 1.421 -2.451; H 1.209 1.953 -1.709; H 1.210 0.486 -2.458; N -0.654 -1.320 1.761; H -1.483 -1.875 1.532; H -0.887 -0.770 2.592; H 0.085 -1.980 2.034; N -0.313 -1.800 -1.378; H 0.317 -1.742 -2.184; H -1.267 -1.860 -1.741; H -0.101 -2.686 -0.899; N -2.137 0.746 -0.291; H -2.104 1.719 -0.640; H -2.673 0.746 0.581; H -2.666 0.190 -0.967; N 2.162 -0.571 0.381; H 2.826 0.048 -0.100; H 2.374 -1.519 0.064; H 2.378 -0.538 1.379; O 3.959 0.880 -1.588; H 3.547 0.182 -2.155; H 4.916 0.741 -1.653; O -1.609 3.452 -1.355; H -2.218 4.198 -1.257; H -0.753 3.765 -0.971; O 0.743 -4.146 0.070; H 0.520 -5.088 0.093; H 0.979 -3.901 0.996; O 1.106 6.718 0.788; H 0.999 6.763 1.751; H 0.453 7.347 0.443; O 2.996 3.434 -1.755; H 2.938 3.670 -2.693; H 3.379 2.522 -1.739; O 3.010 -3.271 -1.200; H 3.463 -3.974 -1.690; H 2.186 -3.686 -0.841; O 0.797 4.154 -0.242; H 1.601 3.958 -0.776; H 0.913 5.061 0.119; O 4.861 -0.800 2.523; H 3.998 -0.665 2.978; H 4.928 -0.067 1.892; O 2.356 -0.785 3.742; H 1.993 -1.623 3.375; H 1.669 -0.118 3.588; O 1.678 -3.227 2.522; H 2.614 -3.297 2.179; H 1.598 -3.905 3.210; O 4.148 -3.263 1.439; H 3.906 -3.199 0.492; H 4.473 -2.369 1.702; O 2.540 -1.098 -2.869; H 2.697 -1.904 -2.320; H 2.787 -1.350 -3.771"}], "run_times": ["a search by a learned potential (OrbMol-v2, with a cheap continuum), with single points by B3LYP-D4 in C-PCM water in PySCF, 2 runs (25 to 27 atoms): 108 to 278 s each on 16 vCPUs (AMD EPYC, Intel Xeon).", "relaxation of the likeliest forms by B3LYP-D4 in C-PCM water, in PySCF, 4 runs (25 to 28 atoms): 72 to 924 s each on 8 vCPUs (AMD EPYC, Intel Xeon).", "a search by a learned potential (OrbMol-v2, with a cheap continuum), with single points and forces by B3LYP-D4 in C-PCM water in PySCF, 2 runs (27 to 31 atoms): 240 to 251 s each on 16 vCPUs (Intel Xeon).", "a search by a learned potential (OrbMol-v2, with a cheap continuum), with single points by B3LYP-D4 in C-PCM water in PySCF, 2 runs (3 to 4 atoms): 18 to 19 s each on 8 vCPUs (AMD EPYC, Intel Xeon).", "relaxation of the likeliest forms by B3LYP-D4 in C-PCM water, in PySCF, 2 runs (3 to 4 atoms): 17 to 23 s each on 4 vCPUs (AMD EPYC).", "vibrations by B3LYP-D4 in C-PCM water, in PySCF, 2 runs (3 to 4 atoms): 5 to 7 s each on 4 vCPUs (AMD EPYC).", "def2-TZVPD single points in PySCF, in four functionals in SMD water, and in ωB97M-V also in C-PCM and a vacuum, 8 runs (3 to 25 atoms): 11 to 416 s each on 4 vCPUs (AMD EPYC).", "vibrations by B3LYP-D4 in C-PCM water, in PySCF, 3 runs (21 to 25 atoms): 273 to 413 s each on 16 vCPUs (AMD EPYC).", "a search for forms with more bound waters by a learned potential (OrbMol-v2, with a cheap continuum), with single points by B3LYP-D4 in C-PCM water in PySCF, 2 runs (27 to 28 atoms): 38 to 69 s each on 8 vCPUs (AMD EPYC, Intel Xeon).", "a search of outer waters by a learned potential (OrbMol-v2, with a cheap continuum), 5 runs (40 to 61 atoms): 514 to 1,388 s each on 32 vCPUs (AMD EPYC, Intel Xeon).", "relaxation with outer waters by B3LYP-D4 in C-PCM water, in PySCF, 5 runs (40 to 61 atoms): 252 to 2,136 s each on 16 vCPUs (AMD EPYC).", "vibrations with outer waters by B3LYP-D4 in C-PCM water, in PySCF, 9 runs (40 to 61 atoms): 763 to 2,800 s each on 32 vCPUs (AMD EPYC, Intel Xeon).", "def2-TZVPD single points in PySCF, in three functionals in SMD water, 2 runs (60 to 61 atoms): 1,445 to 1,508 s each on 16 vCPUs (AMD EPYC, Intel Xeon).", "def2-TZVPD single points in PySCF, in three functionals in SMD water, 3 runs (40 atoms): 663 to 699 s each on 8 vCPUs (AMD EPYC)."]}